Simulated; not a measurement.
{"formula": "KGe3TaO9", "space_group": "P-6c2", "property": "Pockels effect", "method": {"name": "r²SCAN perturbation theory for χ⁽²⁾, the Raman tensors, the Born charges and the vibrations at Γ, in a clamped cell at 0 K and at low optical frequency", "program": "The DFT code, with our own scripts for combining those by Veithen, Gonze and Ghosez's formula", "known_error": "In our tests on ten bulk crystals with gaps over 1.5 eV in r²SCAN, a main entry was typically 16% from the measured one and 0.6 to 1.3 times it, but three or four times off against films of AlN and GaN, and other entries were rougher."}, "notes": ["r is in Voigt's notation, with x along a and z along c. Symmetry gives the entries that aren't listed, and all change sign in the inverted crystal.", "Each largest value is over all polarisations of the light and directions of the field. The field's sense, which isn't given, is the one that makes r positive, and its parts' signs follow that.", "A field E changes the refractive index n by −n³rE/2.", "The values leave out spin–orbit coupling.", "The remaining notes are on the crystal's structure and ground state.", "In a wide-gap oxide of Ti, V, Nb, Ta, Mo or W, the gap in r²SCAN is typically 0 to 15% below the measured edge of absorption, by our tests."], "values": {"largest_r_pm_per_V": 0.44, "largest_n3r_pm_per_V": 2.2, "largest_n3r_over_the_permittivity_along_the_field_pm_per_V": 0.25, "of_the_largest_r": {"light_polarised": "along a", "field": "at θ = 90° from z and φ = 90° from x", "electrons_part_pm_per_V": -0.1, "ions_part_pm_per_V": 0.55, "clamped_permittivity_along_the_field": 8.73, "vibrations_that_give_most": [{"frequency_cm-1": 95, "part_pm_per_V": 0.35, "kinetic_energy": "92% on K"}, {"frequency_cm-1": 201, "part_pm_per_V": -0.32, "kinetic_energy": "54% on Ge and 46% on O"}, {"frequency_cm-1": 782, "part_pm_per_V": 0.26, "kinetic_energy": "89% on O and 11% on Ge"}]}, "r_pm_per_V": {"r22": -0.44}, "electrons_parts_pm_per_V": {"r22": 0.1}, "ions_parts_pm_per_V": {"r22": -0.55}, "refractive_indices_for_light_polarised": {"across c": 1.705, "along c": 1.79}}, "structure": {"cell": {"a": 6.99, "c": 10.215}, "sites": [["K", "2a", 0, 0, 0], ["Ge", "6k", 0.4485, 0.0429, 0.25], ["Ta", "2c", "1/3", "2/3", 0], ["O", "6k", 0.4013, 0.2676, 0.25], ["O", "12l", 0.1066, 0.429, 0.1099]], "relaxed_in": "r²SCAN", "starting_structure": "a measured one from the Crystallography Open Database"}, "ground_state": {"method": "r²SCAN", "program": "dft", "energy_above_hull_meV_per_atom": 12, "magnetic_order": "none"}, "notes_on_the_results": {"notes": ["The electrons' response keeps r²SCAN's own gap, which is about 4.4 eV on its k-mesh, though a mesh can miss the band edges. The cell is clamped, as above its acoustic resonances, so the part that a piezoelectric strain adds is left out.", "The product n³r is largest for about the same light and field as r.", "The ratio of n³r to the clamped permittivity along the field is largest for about the same light and field as r."]}, "run_times": {"this_property": ["r²SCAN DFPT Raman tensors and χ⁽²⁾ with their ground state (28 atoms, 18 k-points, further k-points of its own for the field's response): 1.9 min on 16 vCPUs (Intel Xeon).", "r²SCAN DFPT Γ-point phonons, permittivity and Born charges with their ground state (28 atoms, 48 k-points, further k-points of its own for the field's response): 1.8 min on 16 vCPUs (AMD EPYC).", "Together these used 58 vCPU-minutes."]}}